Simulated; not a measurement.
{"formula": "LiPuI4", "space_group": "P2/m", "property": "refractive index and optical absorption", "method": {"name": "r²SCAN+rVV10 by independent particles, moved to HSE06's gap, without excitons, local fields, phonons or spin–orbit coupling", "program": "dft", "known_error": "We have no test on magnets, and in our tests on 54 other crystals with direct gaps over 1.2 eV, it missed the refractive index measured below the gap by 3% on average."}, "notes": ["Spin–orbit coupling, which is left out, splits a partly filled f shell, and may change the gap and this spectrum markedly.", "The onsets share the error of HSE06's gap. We have no test on such magnets, and in our tests on four magnetic dioxides of actinides HSE06 missed the measured gap by 0.3 eV on average.", "The remaining notes are on the crystal's structure and ground state.", "A partly filled 5f shell has several states in r²SCAN, and a calculation can end in one that is up to 0.1 eV per atom above the lowest, with another gap and another ranking of the magnetic orders.", "r²SCAN puts the filled 5f levels of plutonium too high and the empty ones too low, so the real gap may be much wider than r²SCAN's, as it was by 1.5 to 2 eV in our tests of three dioxides.", "With spin–orbit coupling a gap in r²SCAN+rVV10 is usually too narrow, so it needn't be nearer the real one than the gap without.", "r²SCAN+rVV10 can choose the wrong magnetic order, or give one to a crystal that really has none."], "caution": "Some of these results are doubtful; see the notes after them.", "structure": {"cell": {"a": 6.9, "b": 4.446, "c": 7.437, "beta": 91.21}, "sites": [["Li", "1a", 0, 0, 0], ["Pu", "1f", 0, 0.5, 0.5], ["I", "2m", 0.2609, 0, 0.673], ["I", "2n", 0.2432, 0.5, 0.1628]], "relaxed_in": "r²SCAN+rVV10", "starting_structure": "a calculated one from the Alexandria database"}, "values": {"refractive_index_at_long_wavelengths": 2.0, "electronic_permittivity": 3.98, "refractive_index_at_589_nm": 2.06, "refractive_index_at_589_nm_by_polarisation": {"at 25° from a": 2.01, "along b": 2.07, "at 24° from c": 2.09}, "birefringence_at_long_wavelengths": 0.068, "birefringence_at_589_nm": 0.079, "abbe_number": 21, "onset_of_direct_absorption_at_1_per_μm_eV": 2.96, "onset_above_band_gap_eV": 0.24, "onset_of_direct_absorption_at_10_per_μm_eV": 4.9, "direct_absorption_at_589_nm_per_μm": 0, "efficiency_of_an_ideal_solar_cell_0.5_μm_thick_by_direct_absorption_percent": 3.3}, "ground_state": {"method": "r²SCAN+rVV10", "program": "dft", "energy_above_hull_meV_per_atom": 20, "magnetic_order": "antiferromagnetic"}, "notes_on_the_results": {"notes": ["Every transition is moved up by 1.77 eV, which makes the least direct gap 2.77 eV, as in HSE06. The band gap in HSE06 is 2.72 eV, and without phonons nothing is absorbed between the two.", "The transition across r²SCAN+rVV10's least direct gap is forbidden or nearly so: its Kane energy 2|p|²/m is under 0.01 eV. No transition at that point up to 3.0 eV higher has a mean Kane energy of 1 eV.", "Some polarisation reaches 1 per μm at 2.93 eV, but from 3.30 to 3.51 eV none does, and only at 3.70 eV do they all. The first polarisation lies along b and the last at 38° from c, 90° apart. In between, the strongest absorption falls back to 0.43 per μm, at 3.49 eV.", "Up to 10 eV, the mean ε₂, smoothed by 0.1 eV, has peaks of 0.67 at 4.0 eV, 3.5 at 5.1 eV, 3.9 at 6.4 eV and 8.3 at 8.9 eV.", "Sunlight (AM1.5G) offers 3.8 mA/cm² above the band gap of 2.72 eV, of which a film 500 nm thick on a mirror, with no reflection at its front, absorbs 1.5 by direct transitions. With only the radiative loss of a perfect absorber with that gap, a film's efficiency would be 3.3%. That is as uncertain as the absorption near the edge.", "The shift exceeds the gap that it corrects, so the strength of the absorption near the edge is uncertain. Where that absorption is strong, the index is uncertain too, even at long wavelengths. In a magnet one shift for all transitions is crude, and those within an ion's own shell, which colour many such crystals, are missing. Local fields would lower the index and the absorption most for light polarised perpendicular to its layers. In our tests on four layered semiconductors, that index less the one within the layers was 0.2 to 0.6 too high, so a large birefringence may be half the real one, and a small one many times too small or of the wrong sign. With Pu, spin–orbit coupling could lower the edge by anything from almost nothing to about 1.2 eV, and no value from this spectrum is corrected for that. If p, d or f levels of Pu and I form a band edge, spin–orbit coupling mixes them, which can brighten a weak or forbidden transition, though not one that parity forbids, and can shrink the spread between polarisations. r²SCAN+rVV10 misplaces the f levels of Pu, so the transitions from or to them are unreliable.", "A weaker band lies below the main absorption, and the onset at 1 per μm may be either's.", "The remaining notes are on the crystal's structure and ground state.", "The ground state's moments on plutonium are the spins alone, without the orbital moments that spin–orbit coupling brings. The real moments on plutonium, and their order, may be quite different, or they may vanish."]}, "run_times": {"this_property": ["HSE06 single point with band energies, 2 runs (12 atoms, 18 k-points, bands at 6 k-points, spin-polarised): 11 to 15 min each on 16 vCPUs (Intel Xeon).", "PBEsol+U single point, 2 runs (12 atoms, 9 k-points, spin-polarised): 13 to 33 s each on 4 vCPUs (Intel Xeon).", "PBEsol+U search for the lowest filling of the orbitals (12 atoms, 9 k-points, spin-polarised, light settings): 3.6 min on 4 vCPUs (Intel Xeon).", "r²SCAN+rVV10 single point with independent-particle optics, 2 runs (12 atoms, 90 k-points, spin-polarised): 64 s (1 k-point for the optics, 46 empty bands) and 16 min (101 empty bands, k·p interpolation between the k-points) on 16 vCPUs (Intel Xeon).", "Together these used 12 vCPU-hours."]}}